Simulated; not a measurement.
{"formula": "HfPd3In2", "space_group": "Cmmm", "property": "optical response and colour of a metal", "method": {"name": "r²SCAN", "program": "dft", "known_error": "In our tests on 21 metals, its reflectance near 633 nm missed the measured one by 4 percentage points in the median, but by 19 to 28 in copper, TiN and AuAl₂, and in an earlier test by 38 in VN."}, "notes": ["The spectrum is that of independent particles, without local fields or spin–orbit coupling. The free electrons' damping isn't calculated, but taken as 0.1 eV. The transitions between bands are smeared by 0.1 eV, and their lifetimes, which would smooth peaks and dips, are left out.", "A reflectance is a flat surface's at normal incidence, and the colour is that of its mirror reflection in daylight. They and ε are means over polarisations. The film is free-standing and has that mean ε, and the sunlight is AM1.5G. The sphere is far smaller than the wavelength, and a value for a range is a mean over photon energy. The dip is the lowest clear local minimum from 390 to 750 nm, and its place is only rough.", "The lowest plasmon is taken as the first energy at which ε₁ rises through zero with an ε₂ under 2, or under 5 if that zero is sharp. The strongest peak of energy loss can lie far higher. Over 8 eV ε₁ often grazes zero, so the plasmon can be many eV wide, and another zero could have counted. Its energy hasn't been tested against measurement."], "values": {"unscreened_plasma_energy_of_free_electrons_eV": 3.75, "least_unscreened_plasma_energy_over_polarisations_eV": 2.75, "polarisation_of_plasmon_and_onset": "along a", "lowest_plasmon_eV": 12.37, "interband_onset_eV": null, "reflectance_percent": {"450 nm": 43, "550 nm": 55, "633 nm": 52, "650 nm": 51}, "permittivity_at_633_nm": {"ε1": -0.44, "ε2": 18}, "dip_in_reflectance": {"wavelength_nm": 420, "reflectance_percent": 40}, "interband_ε2": {"0.5 eV": 81, "0.75 eV": 40, "1 eV": 31, "1.25 eV": 27, "1.5 eV": 21, "2 eV": 18, "3 eV": 11, "5 eV": 9.0}, "plasmonic_quality_−ε1/ε2_at_633_nm": 0.02, "colour_CIELAB": {"L*": 78, "a*": -4, "b*": 11, "C*": 11}, "sunlight_absorbed_by_an_opaque_piece_percent": 43, "daylight_through_a_10_nm_film_percent": 27, "width_of_hyperbolic_range_eV": 0.0, "absorption_of_a_small_sphere_in_water_um2_per_um3": {"400 to 700 nm": 18, "700 to 1350 nm": 6.1}, "mean_interband_ε2_from_800_to_2500_nm": 37}, "structure": {"cell": {"a": 4.684, "b": 14.029, "c": 6.498}, "sites": [["Hf", "4i", 0, 0.1609, 0], ["Pd", "4k", 0, 0, 0.2556], ["Pd", "8n", 0, 0.3257, 0.2292], ["In", "2b", 0.5, 0, 0], ["In", "2c", 0.5, 0, 0.5], ["In", "4j", 0, 0.1694, 0.5]], "relaxed_in": "r²SCAN", "starting_structure": "a calculated one from the Alexandria database"}, "ground_state": {"method": "r²SCAN", "program": "dft", "energy_above_hull_meV_per_atom": 32, "magnetic_order": "none"}, "notes_on_the_results": {"notes": ["The free electrons' plasma energy is 3.75 eV (4.2 along a, 2.8 along b and 4.2 along c). The plasmon is given for light polarised along a, where the crystal conducts best. That polarisation's ε₁ first rises through zero at 1.82 eV, but with an ε₂ of 11 that is too damped to count as a plasmon. The lowest zero that is sharp, or has little loss, is the plasmon at 12.37 eV.", "For light polarised along a, the ε₂ of the transitions between bands is already over 1 at 0.3 eV, the lowest energy that is looked at, so no onset is given. A clear window, in which it stays under 1 just above the plasmon, is looked for only where the plasmon lies under 5 eV.", "At 633 nm, by axis, ε is 5.6 + 12i along a, −3.9 + 22i along b and −3.0 + 21i along c. Depending on the polarisation, it reflects 40% along a, 59% along b and 57% along c, a contrast of 19 points.", "The absorption of a small sphere of it in water has no strong, clear peak between 0.5 and 5 eV, but rises to 52 μm² per μm³ by 5 eV. The sphere's plasmon needs ε₁ near −3.5 and a small ε₂.", "From 3.13 eV to 5.54 eV, ε₁ is negative for one polarisation and positive for another, and that is the widest of several such stretches. But to count as hyperbolic it has to be larger in size than ε₂ in both, and no such range is 0.05 eV wide. Within that stretch it comes nearest at 5.02 eV, where ε is −1.4 + 9.4i along a, −0.86 + 9.2i along b and 1.2 + 8.4i along c."]}, "run_times": {"this_property": ["r²SCAN single point with independent-particle optics (12 atoms, 270 k-points, 135-point k-mesh for the optics, 211 bands, k·p interpolation between the k-points): 2.2 min on 4 vCPUs (AMD EPYC)."]}}